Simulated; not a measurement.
{"formula": "C2H8B2F6LiNO", "space_group": "Cmcm", "property": "band gap under pressure", "method": {"name": "r²SCAN+rVV10, from cells of slightly less and more volume with the shape and atoms relaxed, at 0 K", "program": "dft", "known_error": "In our tests of r²SCAN on nine mostly stiff crystals without moments, the gap's dE/d ln V was on average 1.0 eV from the measured one and its dE/dP 7 meV per GPa, though a soft crystal's error per GPa can be many times that."}, "notes": ["Its molecules, chains or layers are only weakly bound to one another, so the modulus, and any slope per GPa, is rough.", "The remaining notes are on the crystal's structure and ground state.", "The gap in r²SCAN+rVV10 is typically 20 to 30% too narrow, by our tests."], "values": {"gap_slope_with_pressure_meV_per_GPa": 152, "gap_slope_with_log_volume_eV": -2.82, "least_direct_gap_slope_with_log_volume_eV": -2.82, "hydrostatic_bulk_modulus_GPa": 18.5}, "structure": {"cell": {"a": 8.963, "b": 11.374, "c": 7.402}, "sites": [["Li", "4a", 0, 0, 0], ["B", "8g", 0.1478, 0.1831, 0.25], ["C", "8f", 0, 0.3382, 0.087], ["O", "4c", 0, 0.9167, 0.25], ["N", "4c", 0, 0.2607, 0.25], ["H", "8f", 0, 0.2845, 0.5342], ["H", "8g", 0.0859, 0.8648, 0.25], ["H", "16h", 0.0998, 0.3928, 0.0886], ["F", "8g", 0.2286, 0.7571, 0.25], ["F", "16h", 0.1508, 0.1126, 0.0953]], "relaxed_in": "r²SCAN+rVV10", "starting_structure": "a measured one from the Crystallography Open Database"}, "ground_state": {"method": "r²SCAN+rVV10", "program": "dft", "energy_above_hull_meV_per_atom": 86, "band_gap_eV": 7.79, "magnetic_order": "none"}, "notes_on_the_results": {"notes": ["With 2% less and more volume (steps of 0.02 in ln V), and the shape and atoms relaxed, the pressure changes by +0.39 and −0.35 GPa, which is a bulk modulus of 18.5 GPa. Each 1% of volume changes a by 0.22%, b by 0.43% and c by 0.35%.", "The r²SCAN+rVV10 gap changes by +57 meV when squeezed and by −56 meV when stretched, so dE/d ln V is −2.82 eV and dE/dP is 152.2 meV per GPa.", "The gap stays direct, so the least direct gap has nearly the same slope."]}, "run_times": {"this_property": ["r²SCAN+rVV10 relaxation in a fixed cell, 6 runs (42 atoms, 5×5×5 k-mesh): from 12 s (2 steps) to 31 s (7 steps) on 16 vCPUs, summing to 2.1 min.", "r²SCAN+rVV10 single point with band energies, 3 runs (42 atoms, 36 k-points, bands at 24 k-points): 7 to 9 s each on 16 vCPUs (AMD EPYC), summing to 25 s.", "Together these used 40 vCPU-minutes."]}}